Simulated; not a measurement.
{"formula": "Ce2CS", "space_group": "R-3m", "property": "band gap", "method": {"name": "HSE06, without phonons or spin–orbit coupling", "program": "dft", "known_error": "We have no test on such magnets, and in our tests on 44 magnetic insulators of 3d metals HSE06 missed the measured gap by 0.7 eV on average."}, "notes": ["Whether the gap is direct is judged in the zone of the magnetic cell, which is twice as large as the crystal's primitive cell and folds its bands.", "The remaining notes are on the crystal's structure and ground state.", "r²SCAN leaves the 4f electron of trivalent Ce at the Fermi level, which can make an insulator a metal. A partly filled 4f shell has several states in r²SCAN, and a calculation can end in one that is up to 0.1 eV per atom above the lowest.", "r²SCAN can give a metal moments that are too large, or that the real one lacks, and can choose the wrong order."], "caution": "The crystal's structure or ground state is in some doubt; see the notes after the results.", "values": {"band_gap_eV": 0.09, "gap_type": "direct", "least_direct_gap_eV": 0.09, "sizes_of_the_largest_moments_within_atomic_spheres_μB": {"Ce": 0.94}}, "structure": {"cell": {"a": 3.861, "c": 19.819}, "sites": [["Ce", "6c", 0, 0, 0.2621], ["C", "3a", 0, 0, 0], ["S", "3b", 0, 0, 0.5]], "relaxed_in": "r²SCAN", "starting_structure": "a calculated one, made by putting other elements into a structure from the Materials Project or the Crystallography Open Database and relaxing it with the learned potential PET-OMat"}, "ground_state": {"method": "r²SCAN", "program": "dft", "energy_above_hull_meV_per_atom": 0, "band_gap_eV": 0.0, "magnetic_order": "antiferromagnetic", "kind_of_order_is_decided_in_this_method": false}, "notes_on_the_results": {"notes": ["The remaining notes are on the crystal's structure and ground state.", "The magnetic order is undecided, since the lowest states are too close to rank with confidence."]}, "run_times": {"this_property": ["HSE06 single point with band energies, 4 runs (8 atoms, 98 k-points, spin-polarised): from 5.6 min (bands at 5 k-points) to 6.8 min (bands at 6 k-points) on 16 vCPUs (Intel Xeon), summing to 24 min.", "PBEsol+U single point, 4 runs (8 atoms, 16 k-points, spin-polarised): 3 to 77 s each on 4 vCPUs (AMD EPYC), summing to 2.2 min.", "PBEsol+U search for the lowest filling of the orbitals (8 atoms, 16 k-points, spin-polarised, light settings): 9 s on 4 vCPUs (AMD EPYC).", "PBEsol+U single point, with its SCF unconverged (8 atoms, 16 k-points, spin-polarised): 53 s on 4 vCPUs (AMD EPYC).", "Together these used 6.7 vCPU-hours."]}}